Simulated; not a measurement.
{"formula": "Ca10(AsO4)6S", "space_group": "P-3", "property": "spin–orbit splittings at the band edges", "method": {"name": "r²SCAN with spin–orbit coupling", "program": "dft", "known_error": "In our tests on 11 semiconductors with no atom heavier than tellurium, r²SCAN's split-off energies were typically 5% under the measured ones (in Carrier and Wei, arXiv:cond-mat/0403409), while its gaps are usually too narrow, and its spin splittings have had only one test against measurement (Sakano et al., arXiv:1205.3005)."}, "notes": ["The bands, and so the gap, were made self-consistent with spin–orbit coupling, with no atom moved.", "The crystal has an inversion, which with time reversal keeps every level twofold, so no band's spins are split.", "The remaining notes are on the crystal's structure and ground state.", "The gap in r²SCAN is typically 20 to 30% too narrow, by our tests."], "values": {"r²SCAN_gap_without_the_coupling_eV": 3.62, "r²SCAN_gap_with_the_coupling_eV": 3.6, "valence_top_at": "A", "conduction_bottom_at": "Γ", "valence_spin_splitting_meV": 0, "valence_spin_splitting_coefficient_α_eV_Å": 0, "conduction_spin_splitting_meV": 0, "conduction_spin_splitting_coefficient_α_eV_Å": 0}, "structure": {"cell": {"a": 9.72, "c": 6.968}, "sites": [["Ca", "2d", "1/3", "2/3", 0.0007], ["Ca", "2d", "1/3", "2/3", 0.5165], ["Ca", "6g", 0.017, 0.2576, 0.7466], ["As", "6g", 0.0246, 0.3986, 0.2511], ["O", "6g", 0.0695, 0.2911, 0.4031], ["O", "6g", 0.1019, 0.3989, 0.0352], ["O", "6g", 0.1154, 0.5936, 0.3126], ["O", "6g", 0.1751, 0.689, 0.7493], ["S", "1a", 0, 0, 0]], "relaxed_in": "r²SCAN", "starting_structure": "a guess, made by putting other elements into another crystal's structure, and relaxing or resizing it with learned potentials"}, "ground_state": {"method": "r²SCAN", "program": "dft", "energy_above_hull_meV_per_atom": 0, "magnetic_order": "none"}, "notes_on_the_results": {"notes": ["Without the coupling, neither edge is a threefold level that lies clear of the other bands, so no split-off energy is given."]}, "run_times": {"this_property": ["r²SCAN+SOC single point with band energies (41 atoms, 24 k-points, with a search for the band edges over many further k-points): 51 s on 16 vCPUs (AMD EPYC)."]}}